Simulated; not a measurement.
{"material": "amorphous Ge₃₃Se₅₃Te₁₄", "nominal_atomic_percent": {"Ge": 33.0, "Se": 53.0, "Te": 14.0}, "how_its_cells_were_made": "A learned potential (a NEP) cooled 6 melts of about 100 atoms (starting temperature 1200 K) at 0.7 K/ps, under 0.3 GPa, and another, PET-MAD, annealed them. VASP, in r²SCAN+rVV10 without spin, then relaxed each glass's atoms and volume at 0 K. The melts were cooled under a load, which was chosen to bring six trial glasses near their measured densities. So fast a quench leaves more disorder than a real glass has, and the composition may really crystallise or unmix.", "cell": "Number 1 of 6. One cell's values scatter about the glass's.", "atoms_in_the_cell": {"Ge": 33, "Se": 53, "Te": 14}, "structure": {"method": "A learned potential's quench, last relaxed in r²SCAN+rVV10 by our DFT code.", "cubic_cell_side_angstrom": 14.573, "positions_angstrom": {"Ge": [[1.11, 12.31, 5.23], [12.5, 11.08, 10.27], [9.44, 11.3, 6.95], [8.37, 8.0, 6.31], [8.39, 6.94, 11.99], [12.48, 12.53, 13.38], [3.33, 2.43, 5.67], [8.97, 4.08, 10.8], [0.68, 1.88, 11.38], [3.35, 9.64, 1.6], [11.98, 13.69, 6.25], [5.47, 12.47, 0.85], [5.17, 1.16, 2.48], [0.01, 10.49, 2.88], [1.53, 4.33, 13.06], [1.94, 2.95, 2.2], [10.44, 1.75, 4.7], [0.05, 13.09, 10.84], [8.96, 4.53, 7.18], [5.0, 7.82, 11.58], [6.0, 13.86, 12.2], [11.75, 6.53, 5.96], [8.18, 1.41, 12.9], [1.33, 4.6, 6.86], [11.16, 12.9, 3.93], [13.5, 5.01, 2.67], [4.8, 9.31, 14.21], [2.83, 12.55, 9.89], [0.23, 7.58, 7.78], [12.92, 7.65, 1.22], [1.0, 0.46, 7.84], [1.76, 6.87, 10.59], [10.84, 9.29, 13.3]], "Se": [[11.51, 5.76, 1.6], [5.23, 7.0, 13.83], [9.94, 7.3, 4.64], [11.93, 13.44, 11.25], [8.22, 13.57, 12.99], [10.14, 2.33, 11.91], [4.17, 13.46, 13.67], [3.04, 0.24, 8.96], [8.19, 2.5, 0.47], [12.09, 1.54, 6.41], [1.12, 9.96, 0.83], [2.67, 3.18, 11.32], [1.45, 6.7, 12.91], [13.06, 14.29, 0.27], [11.19, 5.09, 7.76], [12.46, 9.39, 2.78], [4.14, 11.61, 2.64], [9.32, 9.22, 8.09], [10.83, 11.31, 0.01], [4.02, 6.4, 9.97], [7.29, 6.19, 7.37], [10.42, 10.79, 4.89], [12.82, 8.47, 6.83], [10.58, 9.69, 11.03], [10.16, 6.15, 10.63], [14.04, 1.63, 9.3], [1.04, 14.47, 12.57], [3.33, 12.88, 5.84], [14.32, 12.97, 7.24], [14.19, 11.14, 12.42], [3.57, 3.69, 7.61], [7.1, 8.54, 10.79], [14.16, 2.75, 2.22], [14.51, 12.87, 3.23], [9.08, 7.87, 14.1], [8.31, 2.95, 8.79], [2.79, 4.4, 0.52], [0.42, 6.66, 1.82], [2.0, 6.97, 6.41], [5.53, 12.45, 10.27], [1.12, 9.95, 4.92], [10.7, 12.86, 8.2], [6.77, 14.01, 2.05], [6.16, 1.59, 11.6], [11.05, 2.26, 2.38], [12.91, 8.13, 13.48], [2.91, 4.14, 4.03], [13.98, 3.32, 12.82], [7.17, 4.91, 12.17], [7.11, 12.04, 6.75], [1.15, 1.36, 5.65], [13.13, 4.83, 5.0], [3.72, 9.77, 12.1]], "Te": [[5.77, 3.13, 0.81], [2.67, 0.47, 2.12], [6.86, 13.84, 8.53], [3.12, 11.04, 7.64], [10.57, 0.21, 1.01], [0.02, 5.4, 9.31], [8.81, 3.74, 4.76], [8.99, 14.28, 4.79], [1.04, 9.21, 9.69], [3.66, 7.48, 3.0], [5.5, 1.2, 5.08], [6.57, 9.39, 5.07], [7.01, 10.66, 14.46], [6.36, 7.64, 2.93]]}}, "density": {"method": "The volume that VASP's r²SCAN+rVV10 gave after the learned potential's quench.", "known_error": "It was about 4% under the measured density in 32 chalcogenide glasses and films.", "g_per_cm3": 4.49}, "thermal_conductivity": {"method": "Calculated by the harmonic theory of Allen and Feldman, in r²SCAN+rVV10 without spin, by our plane-wave PAW DFT code. That relaxed the cell's atoms again at its volume, to 0.003 eV/Å, and found its force constants by perturbation theory, at 300 eV and Γ. They were interpolated to 4×4×4 wavevectors, with the long-ranged forces of the Born charges. A mode's diffusivity sums its couplings to the others by the heat flux, and we gave that sum's delta function a Gaussian's standard deviation of 0.38 meV, which is four spacings of the lower half of the modes. The modes have Bose–Einstein statistics, and the structure is frozen at every temperature. Anharmonicity, the long free paths of sound waves, any electrons' heat and a film's interfaces are left out.", "known_error": "It usually reads low, and it failed its check on changes. For about 35 chalcogenide glasses and films at room temperature, it gave a median of about 0.75 of the measured value, and 0.6 to 1.15 for eight in ten. Most bulk selenides read about 0.7, as did Ge₂Sb₂Te₅, the best-measured film, while one laboratory's films and two Te-rich glasses mostly read high. It followed the changes among bulk Ge–Ga–Se glasses, but among like tellurides it did worse than assuming none. Other temperatures are unchecked, and many such glasses soften or crystallise below 600 K.", "at_300_k_w_per_m_k": 0.152, "along_x_y_and_z_at_300_k_w_per_m_k": [0.131, 0.163, 0.161], "by_temperature_w_per_m_k": {"100 K": 0.135, "150 K": 0.144, "200 K": 0.148, "250 K": 0.151, "300 K": 0.152, "400 K": 0.153, "500 K": 0.154, "600 K": 0.154}}, "dielectric_response": {"method": "Perturbation theory in r²SCAN+rVV10 by our DFT code, on one shifted k-point, with the ions' part from the harmonic modes at Γ. One soft mode can dominate that part in a cell.", "known_error": "These weren't checked against measurements, and defect levels in a quenched cell's gap can inflate them. In 99 chalcogenide cells the electronic constant was a median 6% above that of a method in VASP, and the static one 9%.", "electronic_dielectric_constant": 7.54, "static_dielectric_constant": 10.4, "mean_born_charges_e": {"Ge": 2.32, "Se": -1.34, "Te": -0.41}}, "run_times": ["r²SCAN+rVV10 relaxation, perturbation theory with a field and Allen–Feldman sums in our DFT code (100 atoms): 1,252 s on 16 vCPUs (AMD EPYC)."]}